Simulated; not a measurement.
{"formula": "Ti3Se4", "space_group": "C2/m", "property": "altermagnetism and spin splitting", "method": {"name": "r²SCAN", "program": "dft", "known_error": "Its classing of a given order agreed with a second analysis for all 137 antiferromagnets in our tests, so it is as sure as the calculated order and structure."}, "notes": ["In the calculated order, spins are opposed in all of the Ti1–Ti2 pairs at 3.07 Å and in none of the Ti2–Ti2 pairs at 3.24 Å. An element's sites are numbered as they come in the structure. The real crystal's pattern can be another.", "The remaining notes are on the crystal's structure and ground state.", "A real form can lie above another if it is made at high pressure or temperature. DFT can also misrank two forms, as r²SCAN puts rutile above anatase, and hcp Co above bcc.", "Without a U, r²SCAN can turn an insulating sulfide or selenide with moments into a metal, as r²SCAN did GaV₄S₈ in our tests, though most such metals had no gap in HSE06 either.", "r²SCAN can give a metal moments that are too large, or that the real one lacks, and can choose the wrong order."], "caution": "The crystal's structure or ground state is in some doubt; see the notes after the results.", "values": {"is_altermagnet": false, "largest_spin_moment_within_a_sphere_μB": 0.77}, "structure": {"cell": {"a": 13.639, "b": 3.615, "c": 6.459, "beta": 117.57}, "sites": [["Ti", "2a", 0, 0, 0], ["Ti", "4i", 0.2523, 0, 0.2944], ["Se", "4i", 0.1133, 0, 0.4523], ["Se", "4i", 0.3656, 0, 0.0291]], "relaxed_in": "r²SCAN", "starting_structure": "a calculated one from the Materials Project"}, "ground_state": {"method": "r²SCAN", "program": "dft", "energy_above_hull_meV_per_atom": 10, "magnetic_order": "antiferromagnetic", "kind_of_order_is_decided_in_this_method": false}, "notes_on_the_results": {"notes": ["It isn't an altermagnet, since a translation takes one spin's atoms to the other's, which makes the two spins' bands the same at every k-point. None of the orders that were searched is one.", "The remaining notes are on the crystal's structure and ground state.", "The crystal lies 10 meV per atom above another structure of this formula, one from the Materials Project in space group P6_3/m.", "The magnetic order is undecided, since the lowest states are too close to rank with confidence."]}}